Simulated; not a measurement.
{"formula": "C14H9F3N3", "space_group": "P-1", "property": "orbital make-up of the electronic states", "method": {"name": "r²SCAN+rVV10, with Löwdin's projections of the states", "program": "our DFT code", "known_error": "In our tests on 61 crystals, our DFT code and VASP agreed within 0.05 eV on a centre and 1 point on a share nine times in ten, but another choice of orbitals often changes a share by 10 to 60% of itself, and typically moves a centre by 0.1 eV, or by 0.3 for an early metal's d and 0.7 for a metal's p."}, "notes": ["Our DFT code projects the states on free atoms' orbitals, made orthogonal by Löwdin's method, and our own script averages over energy, so counts and shares are approximate.", "A shell's centre is the mean energy of the middle 80% of its filled states, over all its element's atoms, and its marks are the means around their 10% and 90% points. Its count includes its share of the bonds, so a formally empty shell has one too.", "Energies are from the valence-band top, and states are counted down to −12 eV. A shell may have gaps between its marks, so its centre is a mean and needn't be a level. Weight in a distant band can pull a mark far out, and the centre too.", "The shares of the highest filled and the lowest empty state are means over any states that are degenerate with them. Those within 0.3 eV can differ, since a flatter band nearby can outweigh that state.", "The rest of the states lies in shells that aren't named, such as most elements' outer s, or in no orbital, as between the atoms.", "The remaining notes are on the crystal's structure and ground state.", "r²SCAN+rVV10 can choose the wrong magnetic order, or give one to a crystal that really has none."], "caution": "Some of these results are doubtful; see the notes after them.", "structure": {"cell": {"a": 8.222, "b": 8.344, "c": 9.46, "alpha": 81.01, "beta": 66.12, "gamma": 86.6}, "sites": [["C", "2i", -0.0033, 0.2483, 0.4443], ["C", "2i", 0.0349, 0.5158, 0.7257], ["C", "2i", 0.0929, 0.6099, 0.5791], ["C", "2i", 0.1131, 0.4376, 0.1511], ["C", "2i", 0.1385, 0.8337, 0.9521], ["C", "2i", 0.1459, 0.2007, 0.3225], ["C", "2i", 0.1727, 0.8568, 0.079], ["C", "2i", 0.2033, 0.2972, 0.1767], ["C", "2i", 0.2736, 0.7804, 0.8222], ["C", "2i", 0.3418, 0.8268, 0.0789], ["C", "2i", 0.4371, 0.2014, 0.6522], ["C", "2i", 0.4432, 0.7505, 0.8178], ["C", "2i", 0.4684, 0.2, 0.8], ["C", "2i", 0.479, 0.7753, 0.945], ["H", "2i", 0.0058, 0.8535, 0.9554], ["H", "2i", 0.0523, 0.826, 0.4421], ["H", "2i", 0.1046, 0.4061, 0.7454], ["H", "2i", 0.0694, 0.8956, 0.1822], ["H", "2i", 0.1595, 0.5086, 0.0359], ["H", "2i", 0.2083, 0.5735, 0.483], ["H", "2i", 0.2162, 0.0897, 0.3381], ["H", "2i", 0.2463, 0.7616, 0.7234], ["H", "2i", 0.4537, 0.2916, 0.2833], ["N", "2i", 0.3295, 0.2477, 0.9168], ["N", "2i", 0.355, 0.251, 0.0494], ["N", "2i", 0.371, 0.843, 0.2089], ["F", "2i", 0.2755, 0.1448, 0.6807], ["F", "2i", 0.4478, 0.3544, 0.5762], ["F", "2i", 0.4413, 0.8864, 0.4461]], "relaxed_in": "r²SCAN+rVV10", "starting_structure": "a measured one from the Crystallography Open Database"}, "values": {"filled_shells": {"C 2p": {"electrons_per_atom": 2.6, "centre_eV": -5.93, "lower_mark_eV": -10.4, "upper_mark_eV": -2.2}, "H 1s": {"electrons_per_atom": 0.7, "centre_eV": -6.71, "lower_mark_eV": -10.4, "upper_mark_eV": -4.3}, "N 2p": {"electrons_per_atom": 3.1, "centre_eV": -5.36, "lower_mark_eV": -10.0, "upper_mark_eV": -1.6}, "F 2p": {"electrons_per_atom": 5.0, "centre_eV": -7.27, "lower_mark_eV": -10.8, "upper_mark_eV": -5.6}}, "shares_within_0.3_eV_of_the_valence_band_top_percent": {"N 2p": 58, "C 2p": 40, "the rest": 2}, "shares_within_0.3_eV_of_the_conduction_band_bottom_percent": {"N 2p": 60, "C 2p": 37, "the rest": 3}, "shares_of_the_highest_filled_state_percent": {"N 2p": 56, "C 2p": 41, "the rest": 2}, "shares_of_the_lowest_empty_state_percent": {"N 2p": 62, "C 2p": 35, "the rest": 3}}, "ground_state": {"method": "r²SCAN+rVV10", "program": "our DFT code", "energy_above_hull_meV_per_atom": 354, "magnetic_order": "antiferromagnetic", "kind_of_order_is_decided_in_this_method": false}, "notes_on_the_results": {"notes": ["What a shell has below the lowest energy that is counted, as in the 2s bands of N, O and F, is left out, so its count can be short. That limit may run through a band here, so the marks and centres of C 2p, H 1s and F 2p may depend on it.", "The remaining notes are on the crystal's structure and ground state.", "The magnetic order is undecided, since the lowest states are too close to rank with confidence.", "The gap depends on the order: in r²SCAN+rVV10 and on the same k-points, another state, with a net moment of 1.0 μB per formula unit, has a gap that is 0.08 eV narrower.", "Where a spin is spread over several atoms, as here, the gap in r²SCAN+rVV10 was typically about half of HSE06's in our tests."]}, "run_times": {"this_property": ["Our DFT code, r²SCAN+rVV10 single point with density of states (116 atoms, 36 k-points, 210-point k-mesh for the density of states, spin-polarised): 13 min on 16 vCPUs (AMD EPYC)."]}}